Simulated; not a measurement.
{"formula": "Ca4Zn3F14", "space_group": "P-62m", "property": "Pockels effect", "method": {"name": "r²SCAN perturbation theory for χ⁽²⁾, the Raman tensors, the Born charges and the vibrations at Γ, in a clamped cell at 0 K and at low optical frequency", "program": "The DFT code, with our own scripts for combining those by Veithen, Gonze and Ghosez's formula", "known_error": "In our tests on ten bulk crystals with gaps over 1.5 eV in r²SCAN, a main entry was typically 16% from the measured one and 0.6 to 1.3 times it, but three or four times off against films of AlN and GaN, and other entries were rougher."}, "notes": ["r is in Voigt's notation, with x along a and z along c. Symmetry gives the entries that aren't listed, and all change sign in the inverted crystal.", "Each largest value is over all polarisations of the light and directions of the field. The field's sense, which isn't given, is the one that makes r positive, and its parts' signs follow that.", "A field E changes the refractive index n by −n³rE/2.", "The remaining notes are on the crystal's structure and ground state.", "The gap of a halide in r²SCAN is typically 25 to 35% too narrow, by our tests."], "values": {"largest_r_pm_per_V": 1.55, "largest_n3r_pm_per_V": 5.69, "largest_n3r_over_the_permittivity_along_the_field_pm_per_V": 0.37, "of_the_largest_r": {"light_polarised": "along a", "field": "along a", "electrons_part_pm_per_V": 0.13, "ions_part_pm_per_V": 1.42, "clamped_permittivity_along_the_field": 15.3, "vibrations_that_give_most": [{"frequency_cm-1": 117, "part_pm_per_V": 0.88, "kinetic_energy": "70% on Zn and 21% on F"}, {"frequency_cm-1": 103, "part_pm_per_V": 0.39, "kinetic_energy": "45% on Zn, 32% on F and 24% on Ca"}, {"frequency_cm-1": 181, "part_pm_per_V": 0.3, "kinetic_energy": "54% on Ca and 39% on F"}]}, "r_pm_per_V": {"r11": -1.55}, "electrons_parts_pm_per_V": {"r11": -0.13}, "ions_parts_pm_per_V": {"r11": -1.42}, "refractive_indices_for_light_polarised": {"across c": 1.543, "along c": 1.533}}, "structure": {"cell": {"a": 6.436, "c": 6.964}, "sites": [["Ca", "2c", "1/3", "2/3", 0], ["Ca", "2e", 0, 0, 0.2288], ["Zn", "3g", 0.4128, 0, 0.5], ["F", "2d", "1/3", "2/3", 0.5], ["F", "3f", 0.7365, 0, 0], ["F", "3g", 0.7671, 0, 0.5], ["F", "6i", 0.3862, 0, 0.2192]], "relaxed_in": "r²SCAN", "starting_structure": "a guess, made by putting other elements into another crystal's structure, and relaxing or resizing it with learned potentials"}, "ground_state": {"method": "r²SCAN", "program": "dft", "energy_above_hull_meV_per_atom": 46, "magnetic_order": "none"}, "notes_on_the_results": {"notes": ["The electrons' response keeps r²SCAN's own gap, which is about 5.8 eV on its k-mesh, though a mesh can miss the band edges. The cell is clamped, as above its acoustic resonances, so the part that a piezoelectric strain adds is left out.", "The product n³r is largest for about the same light and field as r.", "The ratio of n³r to the clamped permittivity along the field is largest for about the same light and field as r."]}, "run_times": {"this_property": ["r²SCAN DFPT Raman tensors and χ⁽²⁾ with their ground state (21 atoms, 3×3×3 k-mesh, further k-points of its own for the field's response): 25 s on 16 vCPUs (AMD EPYC).", "r²SCAN DFPT Γ-point phonons, permittivity and Born charges with their ground state (21 atoms, 4×4×4 k-mesh, further k-points of its own for the field's response): 35 s on 16 vCPUs (AMD EPYC).", "Together these used 16 vCPU-minutes."]}}